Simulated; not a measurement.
{"material": "amorphous Y₀.₆Be₀.₄O₁.₃ on 4H-SiC", "family": "amorphous insulators on GaN and silicon carbide", "design": {"channel": "4H-SiC", "host": "Y", "guest": "Be", "share": 0.4, "nitrogen": 0}, "what": "one periodic stack of amorphous Y₀.₆Be₀.₄O₁.₃ and 4H-SiC(0001), with two interfaces", "formula": "Be19Y28C120H24O73Si120", "method": "Quenched from the melt with the learned potential PET-MAD, and partly relaxed in r²SCAN with the channel's inner planes held. The barriers use this stack's line-up, HSE06 edges for the channel, and dielectric-dependent PBE0 edges for the vibrating glass. The channel is two mirrored halves, whose backs are capped with hydrogen and face each other across a gap.", "check_against_measurements": {"summary": "Barriers for holes were compared with 18 photoemission values from three groups, mostly of simple oxides on GaN. A change of insulator within one group's values was 0.63 eV off, against 1.03 eV for predicting no change, but among the metal oxides alone it was hardly better than predicting no change. Barriers for electrons failed the same check (1.6 eV off, no better than no change), and oxynitrides, the interface's own dipole and the other properties are unchecked.", "properties": {"barrier for holes": {"bar": "missed, with an error in a change of 0.63 eV, where 0.5 was allowed and predicting no change gives 1.03", "least_change_taken_as_resolved": "0.65 eV"}}, "failed": {"barrier for electrons": "an error in a change of 1.63 eV, against a bar of 0.50 and 1.60 for predicting no change"}}, "known_limit": "Against 12 measured cases on GaN and SiC, ten of this method's conduction edges were within about 0.8 eV, as often high as low. MgO's was about 3 eV too low, and that of an oxide of Al and Ti 1.5 eV too high. So a change in the barrier for electrons between insulators was no better than predicting none.", "caveats": ["By our own rule, a cell is partly crystallised if its cations' strongest Bragg peak is over half a perfect crystal's. Glassy ones have 0.15 to 0.4 of it, and some lie between.", "The hybrid's gaps of these glasses can miss those of real films by about 2 eV either way. Silica's is 9.9 eV against a measured 8.9 (Afanas'ev and Stesmans, 2000), and MgO's barriers on GaN are 2.3 eV for holes and 0.1 for electrons, against a measured 1.2 and 2.8 (Supardan and colleagues, 2019)."], "quench_ps": 13.8, "partly_crystallised": false, "strongest_bragg_peak_of_the_cations": 0.157, "barriers_ev": {"electrons": 0.398, "holes": 2.813}, "r2scan_gap_at_one_k_point_ev": 2.286, "largest_force_left_ev_angstrom": 0.079, "structure_from_learned_potential": {"lattice_angstrom": [[9.228, 5.328, 0.0], [-9.228, 5.328, 0.0], [0.0, 0.0, 45.05]], "sites_fractional": [["Si", 0.9986, 0.5001, 0.6078], ["Si", 0.1711, 0.8398, 0.6068], ["Si", 0.0065, 0.0079, 0.6055], ["Si", 0.1708, 0.3373, 0.6085], ["Si", 0.3295, 0.6709, 0.6107], ["Si", 0.3334, 0.1714, 0.6087], ["Si", 0.5062, 0.5104, 0.6103], ["Si", 0.6708, 0.8389, 0.6086], ["Si", 0.5034, 0.0084, 0.6083], ["Si", 0.6748, 0.3381, 0.6095], ["Si", 0.8432, 0.6768, 0.6093], ["Si", 0.8379, 0.1674, 0.61], ["C", 0.1665, 0.6695, 0.5944], ["C", 0.3364, 0.0068, 0.594], ["C", 0.1712, 0.1733, 0.5931], ["C", 0.3371, 0.5067, 0.596], ["C", 0.5003, 0.8362, 0.5958], ["C", 0.5042, 0.3391, 0.5967], ["C", 0.6723, 0.6721, 0.5954], ["C", 0.8364, 0.0034, 0.5943], ["C", 0.6735, 0.1717, 0.5948], ["C", 0.8353, 0.5062, 0.5946], ["C", 0.0046, 0.8399, 0.5931], ["C", 0.0025, 0.3344, 0.5948], ["Si", 0.1668, 0.667, 0.5525], ["Si", 0.3338, 0.0014, 0.5523], ["Si", 0.1677, 0.1679, 0.5518], ["Si", 0.3341, 0.5015, 0.5532], ["Si", 0.4995, 0.8332, 0.5532], ["Si", 0.5008, 0.3345, 0.5534], ["Si", 0.6675, 0.6671, 0.553], ["Si", 0.8333, 0.0006, 0.5523], ["Si", 0.6683, 0.1677, 0.5528], ["Si", 0.8333, 0.5011, 0.5527], ["Si", 0.0004, 0.8339, 0.5518], ["Si", 0.0, 0.333, 0.5527], ["C", 0.1667, 0.5, 0.5386], ["C", 0.3333, 0.8333, 0.5386], ["C", 0.1667, 1.0, 0.5386], ["C", 0.3333, 0.3333, 0.5386], ["C", 0.5, 0.6667, 0.5386], ["C", 0.5, 0.1667, 0.5386], ["C", 0.6667, 0.5, 0.5386], ["C", 0.8333, 0.8333, 0.5386], ["C", 0.6667, 1.0, 0.5386], ["C", 0.8333, 0.3333, 0.5386], ["C", 0.0, 0.6667, 0.5386], ["C", 0.0, 0.1667, 0.5386], ["Si", 0.1667, 0.5, 0.4965], ["Si", 0.3333, 0.8333, 0.4965], ["Si", 0.1667, 1.0, 0.4965], ["Si", 0.3333, 0.3333, 0.4965], ["Si", 0.5, 0.6667, 0.4965], ["Si", 0.5, 0.1667, 0.4965], ["Si", 0.6667, 0.5, 0.4965], ["Si", 0.8333, 0.8333, 0.4965], ["Si", 0.6667, 1.0, 0.4965], ["Si", 0.8333, 0.3333, 0.4965], ["Si", 0.0, 0.6667, 0.4965], ["Si", 0.0, 0.1667, 0.4965], ["C", 0.1667, 0.6667, 0.4825], ["C", 0.3333, 0.0, 0.4825], ["C", 0.1667, 0.1667, 0.4825], ["C", 0.3333, 0.5, 0.4825], ["C", 0.5, 0.8333, 0.4825], ["C", 0.5, 0.3333, 0.4825], ["C", 0.6667, 0.6667, 0.4825], ["C", 0.8333, 0.0, 0.4825], ["C", 0.6667, 0.1667, 0.4825], ["C", 0.8333, 0.5, 0.4825], ["C", 0.0, 0.8333, 0.4825], ["C", 0.0, 0.3333, 0.4825], ["Si", 0.1667, 0.6667, 0.4406], ["Si", 0.3333, 0.0, 0.4406], ["Si", 0.1667, 0.1667, 0.4406], ["Si", 0.3333, 0.5, 0.4406], ["Si", 0.5, 0.8333, 0.4406], ["Si", 0.5, 0.3333, 0.4406], ["Si", 0.6667, 0.6667, 0.4406], ["Si", 0.8333, 0.0, 0.4406], ["Si", 0.6667, 0.1667, 0.4406], ["Si", 0.8333, 0.5, 0.4406], ["Si", 0.0, 0.8333, 0.4406], ["Si", 0.0, 0.3333, 0.4406], ["C", 1.0, 0.5, 0.4268], ["C", 0.1667, 0.8333, 0.4268], ["C", 0.0, 0.0, 0.4268], ["C", 0.1667, 0.3333, 0.4268], ["C", 0.3333, 0.6667, 0.4268], ["C", 0.3333, 0.1667, 0.4268], ["C", 0.5, 0.5, 0.4268], ["C", 0.6667, 0.8333, 0.4268], ["C", 0.5, 1.0, 0.4268], ["C", 0.6667, 0.3333, 0.4268], ["C", 0.8333, 0.6667, 0.4268], ["C", 0.8333, 0.1667, 0.4268], ["Si", 1.0, 0.5, 0.3847], ["Si", 0.1667, 0.8333, 0.3847], ["Si", 0.0, 0.0, 0.3847], ["Si", 0.1667, 0.3333, 0.3847], ["Si", 0.3333, 0.6667, 0.3847], ["Si", 0.3333, 0.1667, 0.3847], ["Si", 0.5, 0.5, 0.3847], ["Si", 0.6667, 0.8333, 0.3847], ["Si", 0.5, 1.0, 0.3847], ["Si", 0.6667, 0.3333, 0.3847], ["Si", 0.8333, 0.6667, 0.3847], ["Si", 0.8333, 0.1667, 0.3847], ["C", 0.1667, 0.6667, 0.3707], ["C", 0.3333, 0.0, 0.3707], ["C", 0.1667, 0.1667, 0.3707], ["C", 0.3333, 0.5, 0.3707], ["C", 0.5, 0.8333, 0.3707], ["C", 0.5, 0.3333, 0.3707], ["C", 0.6667, 0.6667, 0.3707], ["C", 0.8333, 0.0, 0.3707], ["C", 0.6667, 0.1667, 0.3707], ["C", 0.8333, 0.5, 0.3707], ["C", 0.0, 0.8333, 0.3707], ["C", 0.0, 0.3333, 0.3707], ["H", 0.1667, 0.6667, 0.347], ["H", 0.3333, 0.0, 0.347], ["H", 0.1667, 0.1667, 0.347], ["H", 0.3333, 0.5, 0.347], ["H", 0.5, 0.8333, 0.347], ["H", 0.5, 0.3333, 0.347], ["H", 0.6667, 0.6667, 0.347], ["H", 0.8333, 0.0, 0.347], ["H", 0.6667, 0.1667, 0.347], ["H", 0.8333, 0.5, 0.347], ["H", 0.0, 0.8333, 0.347], ["H", 0.0, 0.3333, 0.347], ["Si", 0.0056, 0.4971, 0.0003], ["Si", 0.1674, 0.8317, 0.9979], ["Si", 0.9984, 0.997, 0.9982], ["Si", 0.1671, 0.3296, 0.0014], ["Si", 0.3321, 0.6667, 0.0004], ["Si", 0.327, 0.1603, 0.9995], ["Si", 0.5, 0.499, 0.9986], ["Si", 0.6672, 0.8336, 0.9985], ["Si", 0.4985, 0.997, 0.9983], ["Si", 0.6668, 0.3279, 0.0002], ["Si", 0.836, 0.661, 0.9989], ["Si", 0.8338, 0.163, 0.0014], ["C", 0.1671, 0.6672, 0.0141], ["C", 0.3332, 0.9975, 0.0131], ["C", 0.164, 0.1618, 0.0143], ["C", 0.3349, 0.4997, 0.0136], ["C", 0.5006, 0.8326, 0.0133], ["C", 0.4983, 0.3308, 0.0125], ["C", 0.6678, 0.6649, 0.0121], ["C", 0.8331, 0.9958, 0.014], ["C", 0.6647, 0.162, 0.0138], ["C", 0.8344, 0.4953, 0.0136], ["C", 0.0002, 0.8308, 0.0125], ["C", 0.001, 0.3302, 0.0149], ["Si", 0.1667, 0.6673, 0.0558], ["Si", 0.3333, 0.9993, 0.0553], ["Si", 0.1658, 0.1652, 0.0559], ["Si", 0.334, 0.5002, 0.0558], ["Si", 0.5004, 0.8337, 0.0555], ["Si", 0.4995, 0.333, 0.0553], ["Si", 0.6669, 0.6665, 0.0551], ["Si", 0.8334, 0.9989, 0.0557], ["Si", 0.6658, 0.1656, 0.0558], ["Si", 0.8336, 0.4994, 0.0557], ["Si", 0.0002, 0.833, 0.055], ["Si", 0.0001, 0.3329, 0.0563], ["C", 0.1667, 0.5, 0.0697], ["C", 0.3333, 0.8333, 0.0697], ["C", 0.1667, 1.0, 0.0697], ["C", 0.3333, 0.3333, 0.0697], ["C", 0.5, 0.6667, 0.0697], ["C", 0.5, 0.1667, 0.0697], ["C", 0.6667, 0.5, 0.0697], ["C", 0.8333, 0.8333, 0.0697], ["C", 0.6667, 1.0, 0.0697], ["C", 0.8333, 0.3333, 0.0697], ["C", 0.0, 0.6667, 0.0697], ["C", 0.0, 0.1667, 0.0697], ["Si", 0.1667, 0.5, 0.1118], ["Si", 0.3333, 0.8333, 0.1118], ["Si", 0.1667, 1.0, 0.1118], ["Si", 0.3333, 0.3333, 0.1118], ["Si", 0.5, 0.6667, 0.1118], ["Si", 0.5, 0.1667, 0.1118], ["Si", 0.6667, 0.5, 0.1118], ["Si", 0.8333, 0.8333, 0.1118], ["Si", 0.6667, 1.0, 0.1118], ["Si", 0.8333, 0.3333, 0.1118], ["Si", 0.0, 0.6667, 0.1118], ["Si", 0.0, 0.1667, 0.1118], ["C", 0.1667, 0.6667, 0.1258], ["C", 0.3333, 0.0, 0.1258], ["C", 0.1667, 0.1667, 0.1258], ["C", 0.3333, 0.5, 0.1258], ["C", 0.5, 0.8333, 0.1258], ["C", 0.5, 0.3333, 0.1258], ["C", 0.6667, 0.6667, 0.1258], ["C", 0.8333, 0.0, 0.1258], ["C", 0.6667, 0.1667, 0.1258], ["C", 0.8333, 0.5, 0.1258], ["C", 0.0, 0.8333, 0.1258], ["C", 0.0, 0.3333, 0.1258], ["Si", 0.1667, 0.6667, 0.1677], ["Si", 0.3333, 0.0, 0.1677], ["Si", 0.1667, 0.1667, 0.1677], ["Si", 0.3333, 0.5, 0.1677], ["Si", 0.5, 0.8333, 0.1677], ["Si", 0.5, 0.3333, 0.1677], ["Si", 0.6667, 0.6667, 0.1677], ["Si", 0.8333, 0.0, 0.1677], ["Si", 0.6667, 0.1667, 0.1677], ["Si", 0.8333, 0.5, 0.1677], ["Si", 0.0, 0.8333, 0.1677], ["Si", 0.0, 0.3333, 0.1677], ["C", 1.0, 0.5, 0.1815], ["C", 0.1667, 0.8333, 0.1815], ["C", 0.0, 0.0, 0.1815], ["C", 0.1667, 0.3333, 0.1815], ["C", 0.3333, 0.6667, 0.1815], ["C", 0.3333, 0.1667, 0.1815], ["C", 0.5, 0.5, 0.1815], ["C", 0.6667, 0.8333, 0.1815], ["C", 0.5, 1.0, 0.1815], ["C", 0.6667, 0.3333, 0.1815], ["C", 0.8333, 0.6667, 0.1815], ["C", 0.8333, 0.1667, 0.1815], ["Si", 1.0, 0.5, 0.2236], ["Si", 0.1667, 0.8333, 0.2236], ["Si", 0.0, 0.0, 0.2236], ["Si", 0.1667, 0.3333, 0.2236], ["Si", 0.3333, 0.6667, 0.2236], ["Si", 0.3333, 0.1667, 0.2236], ["Si", 0.5, 0.5, 0.2236], ["Si", 0.6667, 0.8333, 0.2236], ["Si", 0.5, 1.0, 0.2236], ["Si", 0.6667, 0.3333, 0.2236], ["Si", 0.8333, 0.6667, 0.2236], ["Si", 0.8333, 0.1667, 0.2236], ["C", 0.1667, 0.6667, 0.2376], ["C", 0.3333, 0.0, 0.2376], ["C", 0.1667, 0.1667, 0.2376], ["C", 0.3333, 0.5, 0.2376], ["C", 0.5, 0.8333, 0.2376], ["C", 0.5, 0.3333, 0.2376], ["C", 0.6667, 0.6667, 0.2376], ["C", 0.8333, 0.0, 0.2376], ["C", 0.6667, 0.1667, 0.2376], ["C", 0.8333, 0.5, 0.2376], ["C", 0.0, 0.8333, 0.2376], ["C", 0.0, 0.3333, 0.2376], ["H", 0.1667, 0.6667, 0.2613], ["H", 0.3333, 0.0, 0.2613], ["H", 0.1667, 0.1667, 0.2613], ["H", 0.3333, 0.5, 0.2613], ["H", 0.5, 0.8333, 0.2613], ["H", 0.5, 0.3333, 0.2613], ["H", 0.6667, 0.6667, 0.2613], ["H", 0.8333, 0.0, 0.2613], ["H", 0.6667, 0.1667, 0.2613], ["H", 0.8333, 0.5, 0.2613], ["H", 0.0, 0.8333, 0.2613], ["H", 0.0, 0.3333, 0.2613], ["O", 0.1715, 0.7318, 0.8059], ["O", 0.2591, 0.819, 0.7084], ["O", 0.7409, 0.8904, 0.8984], ["O", 0.2854, 0.0673, 0.8265], ["O", 0.7375, 0.8699, 0.7516], ["O", 0.4655, 0.872, 0.773], ["O", 0.9089, 0.7737, 0.8972], ["O", 0.8334, 0.1568, 0.9656], ["O", 0.4224, 0.6859, 0.9058], ["Y", 0.0714, 0.873, 0.8166], ["Be", 0.2435, 0.639, 0.8162], ["O", 0.8798, 0.7129, 0.6452], ["Y", 0.7605, 0.5409, 0.8657], ["O", 0.8339, 0.7587, 0.7959], ["O", 0.834, 0.2412, 0.9119], ["Be", 0.815, 0.6056, 0.7834], ["O", 0.3142, 0.1535, 0.9632], ["Be", 0.2287, 0.2461, 0.7713], ["Y", 0.0982, 0.6582, 0.6761], ["O", 0.4973, 0.9908, 0.9612], ["O", 0.4988, 0.0218, 0.6435], ["O", 0.185, 0.831, 0.8974], ["Be", 0.2953, 0.4871, 0.7569], ["Y", 0.5148, 0.3459, 0.7483], ["Be", 0.075, 0.234, 0.7193], ["O", 0.9003, 0.9209, 0.8457], ["O", 0.8452, 0.1547, 0.6467], ["O", 0.298, 0.1643, 0.7603], ["O", 0.8617, 0.525, 0.8059], ["Y", 0.4925, 0.3057, 0.9359], ["O", 0.5139, 0.9695, 0.8938], ["Be", 0.34, 0.2211, 0.8146], ["O", 0.0295, 0.0602, 0.9001], ["Y", 0.2472, 0.7197, 0.755], ["Y", 0.3887, 0.0279, 0.785], ["O", 0.7464, 0.5455, 0.7525], ["O", 0.1731, 0.3291, 0.9653], ["O", 0.1764, 0.8872, 0.7623], ["Y", 0.2033, 0.0004, 0.7193], ["O", 0.4732, 0.4442, 0.7078], ["O", 0.0007, 0.0026, 0.9617], ["O", 0.5174, 0.53, 0.6474], ["Be", 0.0216, 0.6047, 0.8245], ["O", 0.4985, 0.7168, 0.6873], ["O", 0.6901, 0.3418, 0.7113], ["Y", 0.8567, 0.3164, 0.6795], ["O", 0.9084, 0.1542, 0.7144], ["O", 0.9469, 0.5418, 0.8914], ["O", 0.4965, 0.4979, 0.9608], ["Be", 0.7894, 0.5009, 0.7227], ["O", 0.3051, 0.6679, 0.6472], ["Be", 0.0293, 0.7242, 0.885], ["O", 0.8936, 0.5928, 0.6987], ["O", 0.3265, 0.6684, 0.9641], ["Y", 0.7049, 0.2832, 0.808], ["O", 0.0128, 0.8729, 0.6885], ["Y", 0.008, 0.1953, 0.9332], ["Y", 0.2978, 0.4946, 0.683], ["Be", 0.5235, 0.8804, 0.807], ["O", 0.1421, 0.3816, 0.9042], ["O", 0.4279, 0.1438, 0.7072], ["O", 0.5378, 0.0277, 0.8219], ["O", 0.6589, 0.4943, 0.9098], ["Y", 0.443, 0.5242, 0.8125], ["Y", 0.3303, 0.8194, 0.929], ["Y", 0.4648, 0.1041, 0.8651], ["O", 0.6311, 0.0664, 0.707], ["O", 0.9839, 0.486, 0.6434], ["O", 0.6688, 0.8399, 0.9619], ["O", 0.7134, 0.9058, 0.8108], ["Be", 0.6102, 0.7004, 0.6661], ["O", 0.3169, 0.1798, 0.6455], ["Be", 0.8645, 0.7118, 0.6844], ["Y", 0.9746, 0.359, 0.8744], ["Y", 0.4569, 0.8948, 0.681], ["O", 0.151, 0.1845, 0.6947], ["O", 0.8375, 0.6463, 0.9624], ["O", 0.8513, 0.2468, 0.7794], ["Y", 0.8674, 0.9861, 0.6794], ["O", 0.3284, 0.5926, 0.731], ["Be", 0.9044, 0.9198, 0.8853], ["O", 0.1772, 0.3234, 0.6448], ["Be", 0.7653, 0.8477, 0.7827], ["O", 0.639, 0.6496, 0.8431], ["Be", 0.5784, 0.171, 0.7194], ["O", 0.0914, 0.5039, 0.8337], ["O", 0.5016, 0.3191, 0.806], ["Be", 0.7677, 0.7883, 0.8283], ["O", 0.678, 0.3083, 0.8557], ["Y", 0.7277, 0.07, 0.7498], ["O", 0.6866, 0.3389, 0.6458], ["O", 0.6818, 0.8426, 0.645], ["Be", 0.0346, 0.8716, 0.6538], ["Be", 0.1742, 0.1833, 0.659], ["O", 0.4178, 0.7211, 0.8265], ["O", 0.1553, 0.3081, 0.7514], ["Y", 0.5751, 0.6685, 0.7285], ["Y", 0.3142, 0.5042, 0.9349], ["O", 0.9949, 0.7047, 0.8482], ["Y", 0.5469, 0.8044, 0.87], ["O", 0.0284, 0.0171, 0.6428], ["O", 0.2469, 0.5413, 0.7868], ["O", 0.0824, 0.4575, 0.6952], ["Y", 0.8566, 0.4624, 0.9352], ["O", 0.4578, 0.5076, 0.7669], ["O", 0.2392, 0.2838, 0.8062], ["O", 0.5807, 0.1763, 0.7585], ["O", 0.1621, 0.8461, 0.6433], ["O", 0.1768, 0.8389, 0.9615], ["Y", 0.729, 0.7139, 0.9306], ["Y", 0.6776, 0.025, 0.9307], ["Y", 0.5125, 0.3225, 0.6736], ["O", 0.6651, 0.3194, 0.9634], ["O", 0.0189, 0.4937, 0.9646], ["O", 0.9109, 0.1871, 0.8376], ["Y", 0.0511, 0.3296, 0.8007], ["Be", 0.8499, 0.0272, 0.8332], ["O", 0.7352, 0.7352, 0.6906], ["Y", 0.1516, 0.9864, 0.9257], ["O", 0.3693, 0.1545, 0.9021]]}, "structure_after_r2scan": {"lattice_angstrom": [[9.228, 5.328, 0.0], [-9.228, 5.328, 0.0], [0.0, 0.0, 45.05]], "sites_fractional": [["Si", 0.9961, 0.498, 0.6077], ["Si", 0.169, 0.8384, 0.607], ["Si", 0.0037, 0.0059, 0.6054], ["Si", 0.1682, 0.3356, 0.6084], ["Si", 0.3267, 0.6691, 0.6105], ["Si", 0.3302, 0.1693, 0.6087], ["Si", 0.5037, 0.5089, 0.6103], ["Si", 0.6677, 0.837, 0.6086], ["Si", 0.5015, 0.0077, 0.6084], ["Si", 0.6723, 0.3366, 0.6094], ["Si", 0.8404, 0.6743, 0.609], ["Si", 0.8353, 0.166, 0.6098], ["C", 0.1641, 0.6682, 0.5945], ["C", 0.3343, 0.0053, 0.5942], ["C", 0.1685, 0.1715, 0.5931], ["C", 0.3349, 0.5052, 0.5961], ["C", 0.4983, 0.8354, 0.596], ["C", 0.5017, 0.3375, 0.5969], ["C", 0.6701, 0.6708, 0.5954], ["C", 0.8339, 0.0016, 0.5944], ["C", 0.6713, 0.1705, 0.5948], ["C", 0.8333, 0.5044, 0.5945], ["C", 0.0027, 0.8384, 0.5932], ["C", 0.0007, 0.3333, 0.5948], ["Si", 0.1663, 0.6667, 0.5526], ["Si", 0.3334, 0.0011, 0.5524], ["Si", 0.1672, 0.1676, 0.5518], ["Si", 0.3337, 0.5012, 0.5532], ["Si", 0.4992, 0.8331, 0.5532], ["Si", 0.5003, 0.3341, 0.5534], ["Si", 0.6672, 0.6669, 0.5529], ["Si", 0.833, 0.0003, 0.5523], ["Si", 0.668, 0.1675, 0.5528], ["Si", 0.8329, 0.5008, 0.5526], ["Si", 0.0002, 0.8337, 0.5518], ["Si", 0.9998, 0.3327, 0.5527], ["C", 0.1667, 0.5, 0.5386], ["C", 0.3333, 0.8333, 0.5386], ["C", 0.1667, 1.0, 0.5386], ["C", 0.3333, 0.3333, 0.5386], ["C", 0.5, 0.6667, 0.5386], ["C", 0.5, 0.1667, 0.5386], ["C", 0.6667, 0.5, 0.5386], ["C", 0.8333, 0.8333, 0.5386], ["C", 0.6667, 1.0, 0.5386], ["C", 0.8333, 0.3333, 0.5386], ["C", 0.0, 0.6667, 0.5386], ["C", 0.0, 0.1667, 0.5386], ["Si", 0.1667, 0.5, 0.4965], ["Si", 0.3333, 0.8333, 0.4965], ["Si", 0.1667, 1.0, 0.4965], ["Si", 0.3333, 0.3333, 0.4965], ["Si", 0.5, 0.6667, 0.4965], ["Si", 0.5, 0.1667, 0.4965], ["Si", 0.6667, 0.5, 0.4965], ["Si", 0.8333, 0.8333, 0.4965], ["Si", 0.6667, 1.0, 0.4965], ["Si", 0.8333, 0.3333, 0.4965], ["Si", 0.0, 0.6667, 0.4965], ["Si", 0.0, 0.1667, 0.4965], ["C", 0.1667, 0.6667, 0.4825], ["C", 0.3333, 0.0, 0.4825], ["C", 0.1667, 0.1667, 0.4825], ["C", 0.3333, 0.5, 0.4825], ["C", 0.5, 0.8333, 0.4825], ["C", 0.5, 0.3333, 0.4825], ["C", 0.6667, 0.6667, 0.4825], ["C", 0.8333, 0.0, 0.4825], ["C", 0.6667, 0.1667, 0.4825], ["C", 0.8333, 0.5, 0.4825], ["C", 0.0, 0.8333, 0.4825], ["C", 0.0, 0.3333, 0.4825], ["Si", 0.1667, 0.6667, 0.4406], ["Si", 0.3333, 0.0, 0.4406], ["Si", 0.1667, 0.1667, 0.4406], ["Si", 0.3333, 0.5, 0.4406], ["Si", 0.5, 0.8333, 0.4406], ["Si", 0.5, 0.3333, 0.4406], ["Si", 0.6667, 0.6667, 0.4406], ["Si", 0.8333, 0.0, 0.4406], ["Si", 0.6667, 0.1667, 0.4406], ["Si", 0.8333, 0.5, 0.4406], ["Si", 0.0, 0.8333, 0.4406], ["Si", 0.0, 0.3333, 0.4406], ["C", 1.0, 0.5, 0.4268], ["C", 0.1667, 0.8333, 0.4268], ["C", 0.0, 0.0, 0.4268], ["C", 0.1667, 0.3333, 0.4268], ["C", 0.3333, 0.6667, 0.4268], ["C", 0.3333, 0.1667, 0.4268], ["C", 0.5, 0.5, 0.4268], ["C", 0.6667, 0.8333, 0.4268], ["C", 0.5, 1.0, 0.4268], ["C", 0.6667, 0.3333, 0.4268], ["C", 0.8333, 0.6667, 0.4268], ["C", 0.8333, 0.1667, 0.4268], ["Si", 1.0, 0.5, 0.3847], ["Si", 0.1667, 0.8333, 0.3847], ["Si", 0.0, 0.0, 0.3847], ["Si", 0.1667, 0.3333, 0.3847], ["Si", 0.3333, 0.6667, 0.3847], ["Si", 0.3333, 0.1667, 0.3847], ["Si", 0.5, 0.5, 0.3847], ["Si", 0.6667, 0.8333, 0.3847], ["Si", 0.5, 1.0, 0.3847], ["Si", 0.6667, 0.3333, 0.3847], ["Si", 0.8333, 0.6667, 0.3847], ["Si", 0.8333, 0.1667, 0.3847], ["C", 0.1667, 0.6667, 0.3707], ["C", 0.3333, 0.0, 0.3707], ["C", 0.1667, 0.1667, 0.3707], ["C", 0.3333, 0.5, 0.3707], ["C", 0.5, 0.8333, 0.3707], ["C", 0.5, 0.3333, 0.3707], ["C", 0.6667, 0.6667, 0.3707], ["C", 0.8333, 0.0, 0.3707], ["C", 0.6667, 0.1667, 0.3707], ["C", 0.8333, 0.5, 0.3707], ["C", 0.0, 0.8333, 0.3707], ["C", 0.0, 0.3333, 0.3707], ["H", 0.1667, 0.6667, 0.347], ["H", 0.3333, 0.0, 0.347], ["H", 0.1667, 0.1667, 0.347], ["H", 0.3333, 0.5, 0.347], ["H", 0.5, 0.8333, 0.347], ["H", 0.5, 0.3333, 0.347], ["H", 0.6667, 0.6667, 0.347], ["H", 0.8333, 0.0, 0.347], ["H", 0.6667, 0.1667, 0.347], ["H", 0.8333, 0.5, 0.347], ["H", 0.0, 0.8333, 0.347], ["H", 0.0, 0.3333, 0.347], ["Si", 0.0041, 0.496, 0.0003], ["Si", 0.166, 0.8307, 0.9984], ["Si", 0.9974, 0.9964, 0.9989], ["Si", 0.1653, 0.3281, 0.0016], ["Si", 0.3308, 0.6654, 0.0006], ["Si", 0.3252, 0.1588, 0.9999], ["Si", 0.4985, 0.4974, 0.9987], ["Si", 0.6659, 0.8323, 0.9988], ["Si", 0.497, 0.9959, 0.9986], ["Si", 0.6659, 0.3269, 0.0004], ["Si", 0.8347, 0.6606, 0.9989], ["Si", 0.8318, 0.1613, 0.0014], ["C", 0.1659, 0.6657, 0.0141], ["C", 0.3321, 0.9965, 0.0133], ["C", 0.1632, 0.1615, 0.0146], ["C", 0.3335, 0.4984, 0.0135], ["C", 0.4994, 0.8314, 0.0133], ["C", 0.4973, 0.3295, 0.0125], ["C", 0.6666, 0.6638, 0.0121], ["C", 0.8318, 0.9949, 0.0141], ["C", 0.6636, 0.1611, 0.0139], ["C", 0.8335, 0.4949, 0.0135], ["C", 0.999, 0.8299, 0.0126], ["C", 0.9993, 0.3289, 0.0147], ["Si", 0.1664, 0.6669, 0.0558], ["Si", 0.3331, 0.9991, 0.0554], ["Si", 0.1655, 0.1651, 0.056], ["Si", 0.3337, 0.5, 0.0558], ["Si", 0.5001, 0.8334, 0.0555], ["Si", 0.4993, 0.3327, 0.0553], ["Si", 0.6666, 0.6663, 0.0551], ["Si", 0.8331, 0.9987, 0.0558], ["Si", 0.6656, 0.1652, 0.0558], ["Si", 0.8335, 0.4992, 0.0556], ["Si", 0.9999, 0.8328, 0.0551], ["Si", 0.9998, 0.3325, 0.0562], ["C", 0.1667, 0.5, 0.0697], ["C", 0.3333, 0.8333, 0.0697], ["C", 0.1667, 1.0, 0.0697], ["C", 0.3333, 0.3333, 0.0697], ["C", 0.5, 0.6667, 0.0697], ["C", 0.5, 0.1667, 0.0697], ["C", 0.6667, 0.5, 0.0697], ["C", 0.8333, 0.8333, 0.0697], ["C", 0.6667, 1.0, 0.0697], ["C", 0.8333, 0.3333, 0.0697], ["C", 0.0, 0.6667, 0.0697], ["C", 0.0, 0.1667, 0.0697], ["Si", 0.1667, 0.5, 0.1118], ["Si", 0.3333, 0.8333, 0.1118], ["Si", 0.1667, 1.0, 0.1118], ["Si", 0.3333, 0.3333, 0.1118], ["Si", 0.5, 0.6667, 0.1118], ["Si", 0.5, 0.1667, 0.1118], ["Si", 0.6667, 0.5, 0.1118], ["Si", 0.8333, 0.8333, 0.1118], ["Si", 0.6667, 1.0, 0.1118], ["Si", 0.8333, 0.3333, 0.1118], ["Si", 0.0, 0.6667, 0.1118], ["Si", 0.0, 0.1667, 0.1118], ["C", 0.1667, 0.6667, 0.1258], ["C", 0.3333, 0.0, 0.1258], ["C", 0.1667, 0.1667, 0.1258], ["C", 0.3333, 0.5, 0.1258], ["C", 0.5, 0.8333, 0.1258], ["C", 0.5, 0.3333, 0.1258], ["C", 0.6667, 0.6667, 0.1258], ["C", 0.8333, 0.0, 0.1258], ["C", 0.6667, 0.1667, 0.1258], ["C", 0.8333, 0.5, 0.1258], ["C", 0.0, 0.8333, 0.1258], ["C", 0.0, 0.3333, 0.1258], ["Si", 0.1667, 0.6667, 0.1677], ["Si", 0.3333, 0.0, 0.1677], ["Si", 0.1667, 0.1667, 0.1677], ["Si", 0.3333, 0.5, 0.1677], ["Si", 0.5, 0.8333, 0.1677], ["Si", 0.5, 0.3333, 0.1677], ["Si", 0.6667, 0.6667, 0.1677], ["Si", 0.8333, 0.0, 0.1677], ["Si", 0.6667, 0.1667, 0.1677], ["Si", 0.8333, 0.5, 0.1677], ["Si", 0.0, 0.8333, 0.1677], ["Si", 0.0, 0.3333, 0.1677], ["C", 1.0, 0.5, 0.1815], ["C", 0.1667, 0.8333, 0.1815], ["C", 0.0, 0.0, 0.1815], ["C", 0.1667, 0.3333, 0.1815], ["C", 0.3333, 0.6667, 0.1815], ["C", 0.3333, 0.1667, 0.1815], ["C", 0.5, 0.5, 0.1815], ["C", 0.6667, 0.8333, 0.1815], ["C", 0.5, 1.0, 0.1815], ["C", 0.6667, 0.3333, 0.1815], ["C", 0.8333, 0.6667, 0.1815], ["C", 0.8333, 0.1667, 0.1815], ["Si", 1.0, 0.5, 0.2236], ["Si", 0.1667, 0.8333, 0.2236], ["Si", 0.0, 0.0, 0.2236], ["Si", 0.1667, 0.3333, 0.2236], ["Si", 0.3333, 0.6667, 0.2236], ["Si", 0.3333, 0.1667, 0.2236], ["Si", 0.5, 0.5, 0.2236], ["Si", 0.6667, 0.8333, 0.2236], ["Si", 0.5, 1.0, 0.2236], ["Si", 0.6667, 0.3333, 0.2236], ["Si", 0.8333, 0.6667, 0.2236], ["Si", 0.8333, 0.1667, 0.2236], ["C", 0.1667, 0.6667, 0.2376], ["C", 0.3333, 0.0, 0.2376], ["C", 0.1667, 0.1667, 0.2376], ["C", 0.3333, 0.5, 0.2376], ["C", 0.5, 0.8333, 0.2376], ["C", 0.5, 0.3333, 0.2376], ["C", 0.6667, 0.6667, 0.2376], ["C", 0.8333, 0.0, 0.2376], ["C", 0.6667, 0.1667, 0.2376], ["C", 0.8333, 0.5, 0.2376], ["C", 0.0, 0.8333, 0.2376], ["C", 0.0, 0.3333, 0.2376], ["H", 0.1667, 0.6667, 0.2613], ["H", 0.3333, 0.0, 0.2613], ["H", 0.1667, 0.1667, 0.2613], ["H", 0.3333, 0.5, 0.2613], ["H", 0.5, 0.8333, 0.2613], ["H", 0.5, 0.3333, 0.2613], ["H", 0.6667, 0.6667, 0.2613], ["H", 0.8333, 0.0, 0.2613], ["H", 0.6667, 0.1667, 0.2613], ["H", 0.8333, 0.5, 0.2613], ["H", 0.0, 0.8333, 0.2613], ["H", 0.0, 0.3333, 0.2613], ["O", 0.1569, 0.7217, 0.8057], ["O", 0.2498, 0.8119, 0.708], ["O", 0.7278, 0.8788, 0.8983], ["O", 0.2658, 0.0535, 0.8263], ["O", 0.7236, 0.8591, 0.7526], ["O", 0.4484, 0.8594, 0.7732], ["O", 0.8943, 0.7599, 0.8969], ["O", 0.8281, 0.1528, 0.9655], ["O", 0.4114, 0.6799, 0.9055], ["Y", 0.053, 0.8596, 0.8164], ["Be", 0.2282, 0.6282, 0.8155], ["O", 0.8764, 0.7082, 0.6452], ["Y", 0.7482, 0.5312, 0.8662], ["O", 0.813, 0.7422, 0.7964], ["O", 0.8282, 0.2348, 0.9119], ["Be", 0.7991, 0.5931, 0.783], ["O", 0.3098, 0.1501, 0.9636], ["Be", 0.2121, 0.2369, 0.7711], ["Y", 0.0858, 0.6538, 0.6759], ["O", 0.4941, 0.9895, 0.9614], ["O", 0.4974, 0.0228, 0.6437], ["O", 0.1717, 0.8205, 0.8982], ["Be", 0.2825, 0.4781, 0.7566], ["Y", 0.4957, 0.3314, 0.7473], ["Be", 0.0606, 0.2271, 0.719], ["O", 0.8863, 0.9069, 0.8461], ["O", 0.8407, 0.152, 0.6466], ["O", 0.2788, 0.1518, 0.7606], ["O", 0.8507, 0.5134, 0.8048], ["Y", 0.488, 0.2964, 0.9365], ["O", 0.5046, 0.9635, 0.894], ["Be", 0.3203, 0.207, 0.814], ["O", 0.0157, 0.0478, 0.9009], ["Y", 0.2321, 0.7077, 0.754], ["Y", 0.3709, 0.0149, 0.7849], ["O", 0.7285, 0.5322, 0.7522], ["O", 0.1696, 0.326, 0.9653], ["O", 0.1606, 0.8744, 0.7617], ["Y", 0.1906, 0.9912, 0.7191], ["O", 0.462, 0.4358, 0.7072], ["O", 0.9987, 0.0019, 0.9624], ["O", 0.5137, 0.5274, 0.6475], ["Be", 0.0089, 0.5941, 0.824], ["O", 0.4914, 0.7095, 0.6876], ["O", 0.678, 0.3299, 0.7112], ["Y", 0.8487, 0.313, 0.6788], ["O", 0.8935, 0.1455, 0.7143], ["O", 0.9373, 0.5319, 0.891], ["O", 0.4945, 0.4951, 0.9608], ["Be", 0.7739, 0.4892, 0.7225], ["O", 0.3009, 0.6656, 0.6471], ["Be", 0.0176, 0.7138, 0.8849], ["O", 0.8795, 0.5828, 0.6987], ["O", 0.3258, 0.6668, 0.9641], ["Y", 0.6868, 0.2718, 0.8075], ["O", 0.0042, 0.8638, 0.6883], ["Y", 0.0027, 0.1907, 0.9338], ["Y", 0.2898, 0.4905, 0.6826], ["Be", 0.5, 0.8659, 0.8073], ["O", 0.1381, 0.3754, 0.9042], ["O", 0.4143, 0.1413, 0.7078], ["O", 0.5185, 0.0132, 0.8222], ["O", 0.6487, 0.4852, 0.91], ["Y", 0.4256, 0.5116, 0.8128], ["Y", 0.3235, 0.8154, 0.9294], ["Y", 0.4497, 0.0939, 0.8651], ["O", 0.6109, 0.0513, 0.7071], ["O", 0.9801, 0.4821, 0.6434], ["O", 0.6661, 0.8369, 0.962], ["O", 0.7007, 0.8932, 0.8121], ["Be", 0.6033, 0.6955, 0.666], ["O", 0.3107, 0.1759, 0.6455], ["Be", 0.855, 0.7049, 0.6841], ["Y", 0.9686, 0.35, 0.8746], ["Y", 0.4445, 0.8829, 0.6794], ["O", 0.1355, 0.1756, 0.6944], ["O", 0.8345, 0.6456, 0.9624], ["O", 0.8322, 0.229, 0.78], ["Y", 0.8596, 0.9823, 0.6788], ["O", 0.3197, 0.5846, 0.7308], ["Be", 0.891, 0.9075, 0.8856], ["O", 0.1729, 0.3204, 0.6449], ["Be", 0.7478, 0.8353, 0.7838], ["O", 0.6217, 0.6362, 0.8436], ["Be", 0.563, 0.1595, 0.719], ["O", 0.0781, 0.4933, 0.8333], ["O", 0.4831, 0.3026, 0.806], ["Be", 0.7504, 0.7749, 0.8289], ["O", 0.6612, 0.2979, 0.8553], ["Y", 0.7099, 0.0571, 0.7494], ["O", 0.6832, 0.3377, 0.6458], ["O", 0.675, 0.8391, 0.6452], ["Be", 0.0284, 0.8673, 0.6536], ["Be", 0.1659, 0.1777, 0.6587], ["O", 0.4008, 0.7094, 0.8263], ["O", 0.1408, 0.2999, 0.751], ["Y", 0.5658, 0.658, 0.7285], ["Y", 0.3101, 0.5005, 0.9353], ["O", 0.9815, 0.6924, 0.848], ["Y", 0.535, 0.7979, 0.8698], ["O", 0.0235, 0.0132, 0.6429], ["O", 0.2316, 0.5319, 0.7861], ["O", 0.0733, 0.4542, 0.6958], ["Y", 0.8531, 0.4612, 0.9354], ["O", 0.4418, 0.4948, 0.767], ["O", 0.2228, 0.2736, 0.8059], ["O", 0.5635, 0.1641, 0.7585], ["O", 0.159, 0.8444, 0.6436], ["O", 0.1738, 0.8362, 0.962], ["Y", 0.7173, 0.704, 0.9311], ["Y", 0.6711, 0.0187, 0.931], ["Y", 0.5057, 0.317, 0.6729], ["O", 0.6642, 0.3179, 0.9636], ["O", 0.0159, 0.4919, 0.9643], ["O", 0.9025, 0.1759, 0.8377], ["Y", 0.035, 0.3194, 0.8004], ["Be", 0.8384, 0.0151, 0.8336], ["O", 0.7274, 0.7297, 0.6907], ["Y", 0.1431, 0.9797, 0.9266], ["O", 0.3595, 0.1442, 0.9029]]}, "definitions": "The barrier for holes is the channel's valence edge less the insulator's, and that for electrons is the insulator's conduction edge less the channel's. By our own rule, the glass's valence edge passes over one filled level for every 20 anions, which in oxides usually puts it 0.2 to 0.7 eV under the highest, and with nitrogen can put it further. Its conduction edge passes over up to as many empty levels that are spread over fewer than ten atoms.", "run_times": ["r²SCAN and HSE06 on the channel's crystal (8 atoms): 8 s on 16 vCPUs (Intel Xeon).", "melt, quench and vibrations of the glass with PET-MAD, 6 runs (115 atoms): 3,031 to 3,134 s each on 4 vCPUs (AMD EPYC).", "r²SCAN relaxation of the glass in the DFT code, 6 runs (115 atoms): 94 to 575 s each on 16 vCPUs (AMD EPYC, Intel Xeon).", "levels of the glass in the DFT code, once with HSE06 and twice with dielectric-dependent PBE0, 6 runs (115 atoms): 187 to 398 s each on 16 vCPUs (AMD EPYC, Intel Xeon).", "melt and quench of the insulator on the channel with PET-MAD, 10 runs (288 atoms): 1,292 to 1,453 s each on 16 vCPUs (AMD EPYC).", "r²SCAN relaxation of the stack in the DFT code, 10 runs (384 atoms): 133 to 909 s each on 16 vCPUs (AMD EPYC, Intel Xeon)."]}